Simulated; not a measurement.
{"formula": "LaFeSi2", "space_group": "P-1", "property": "relaxed structure and formation energy", "method": {"name": "r²SCAN", "program": "dft", "known_error": "On magnetic metals in our tests, it missed measured formation enthalpies by 0.08 eV per atom and volumes by 2% on average. Its competing phases and elements may have used any of our builds. Put on one zero, their energies agreed within 0.13 meV per atom in nine of ten, but about one magnetic run in fifty ended in another state."}, "notes": ["A learned potential took the relaxation's first steps, and DFT finished it. No distortion of lower symmetry was looked for, except any that an order of spins or orbitals brings, so the crystal may be unstable against one.", "The hull is built from a list of measured and predicted phases of these elements, in the same method. Most of those were relaxed by a learned potential and then loosely by DFT, which in a few left the potential's cell as it was.", "In our tests the cohesive energies of 22 transition metals missed by 0.4 eV per atom on average, and a compound carries its elements' errors in proportion.", "The states at the Fermi level are averaged over about 0.1 eV.", "A label such as Si1 counts that element's sites, in the structure's order.", "The formation energy is relative to double hcp La, ferromagnetic bcc Fe and diamond Si.", "r²SCAN puts the magnetic metals Cr, Fe and Co too low in energy beside many of their compounds, so one that has been made can seem unstable, most of all where that element is among its competing phases. In our tests, the formation energies of CoSb, Co₂P, Zr₂Co, HfCo₂, FeGe, FeSi and Cr₃Si lay about 0.1 to 0.2 eV per atom above measured ones, but those of Pt's alloys with Cr or Fe (CrPt₃, FePt, FePt₃ and Fe₃Pt) lay about as far below.", "r²SCAN can give a metal moments that are too large, or that the real one lacks, and can choose the wrong order."], "caution": "Some of these results are doubtful; see the notes after them.", "values": {"formation_energy_eV_per_atom": -0.57, "energy_above_hull_meV_per_atom": 14, "cohesive_energy_eV_per_atom": 5.05, "band_gap_eV": 0.0, "states_at_fermi_level_per_eV_per_atom": 0.42, "unenhanced_sommerfeld_coefficient_mJ_per_K2_per_mol_of_atoms": 0.99, "density_g_per_cm3": 5.63, "volume_Å3_per_atom": 18.5, "magnetic_order": "antiferromagnetic", "kind_of_order_is_decided_in_this_method": true, "net_moment_μB_per_formula_unit": 0.0, "dimensions_of_bonding": 3, "is_polar": false, "nearest_neighbours_Å": {"Fe–Si": 2.35, "La–Si": 3.06}, "neighbours": {"La": "10 Si at 3.06 to 3.59 Å, 5 Fe at 3.16 to 3.58 Å and 2 La at 3.91 and 3.92 Å", "Fe": "5 Si at 2.35 to 2.44 Å, 2 Fe at 3.08 and 3.16 Å and 3 La (1 at 3.16, 1 at 3.20 and 1 at 3.35 Å)", "Si1": "4 Fe (2 at 2.35, 1 at 2.37 and 1 at 2.44 Å), 2 Si at 2.56 and 2.60 Å and 3 La (1 at 3.06, 1 at 3.12 and 1 at 3.14 Å) [1 more La at 3.59 Å]", "Si2": "1 Fe at 2.42 Å, 2 Si at 2.52 and 2.53 Å and 6 La at 3.12 to 3.33 Å"}, "lowest_mixture_of_other_formulas": [{"formula": "La6Si11", "space_group": "P2_1/c", "share_of_atoms": 0.5, "formation_energy_eV_per_atom": -0.733, "structure_is_by_analogy": true}, {"formula": "LaFe3Si2", "space_group": "P6_3/mmc", "share_of_atoms": 0.441, "formation_energy_eV_per_atom": -0.456, "structure_is_from": "Alexandria"}, {"formula": "FeSi", "space_group": "P2_13", "share_of_atoms": 0.059, "formation_energy_eV_per_atom": -0.276, "structure_is_from": "the Materials Project"}], "energy_above_that_mixture_meV_per_atom": 14}, "structure": {"cell": {"a": 4.078, "b": 4.456, "c": 8.38, "alpha": 76.45, "beta": 90, "gamma": 89.89}, "sites": [["La", "2i", 0.2494, 0.3975, 0.2049], ["Fe", "2i", 0.2565, 0.1171, 0.6126], ["Si", "2i", 0.247, 0.6749, 0.5058], ["Si", "2i", 0.251, 0.0414, 0.9084]], "relaxed_in": "r²SCAN", "before_relaxation": {"source": "a guess, made by putting other elements into a known structure and scaling its cell", "space_group": "Cmcm", "cell": {"a": 4.248, "b": 16.691, "c": 4.108}, "sites": [["La", "4c", 0, 0.1079, 0.25], ["Fe", "4c", 0, 0.3178, 0.25], ["Si", "4c", 0, 0.459, 0.25], ["Si", "4c", 0, 0.7501, 0.25]]}}, "notes_on_the_results": {"notes": ["The crystal's structure is within 0.1 Å of space group P2_1/m.", "The crystal's relaxation began in space group Cmcm with 8 atoms in the primitive cell, and didn't keep that symmetry.", "Another structure of this formula, one from the Materials Project in space group Cmcm, lies 11 meV per atom below the crystal. That structure has a formation energy of −0.580 eV per atom and 18.6 Å³ per atom, and is listed with 8 atoms in its primitive cell. On its own mesh of k-points, that structure's gap is zero in r²SCAN. The Materials Project or the COD lists a sample in that space group.", "Against the structure on which the magnetic orders were first compared, the lowest one's relaxation strains the crystal by up to 3.2% and shifts atoms by up to 0.35 Å."]}, "run_times": {"relaxation_and_ground_state": ["The learned potential PET-OMat, first guess at the structure, which DFT may not use (8 atoms): 11 s on 4 vCPUs (AMD EPYC).", "r²SCAN single point, 9 runs (8 atoms): from 9 s (64 k-points, spin-polarised) to 30 s (280 k-points, spin-polarised, light settings) on 4 vCPUs (AMD EPYC), summing to 2.6 min.", "r²SCAN single point, 14 runs (spin-polarised): from 8 s (16 atoms, 160 k-points, light settings) to 39 s (16 atoms, 320 k-points) on 16 vCPUs (AMD EPYC), summing to 4.0 min.", "r²SCAN relaxation, 7 runs (spin-polarised): from 15 s (8 atoms, 270 k-points, 6 steps) to 84 s (16 atoms, 144 k-points, 10 steps) on 16 vCPUs (AMD EPYC), summing to 6.2 min.", "r²SCAN single point with band energies (16 atoms, 320 k-points, bands at 412 k-points, spin-polarised): 80 s on 16 vCPUs (AMD EPYC).", "Together these used 3.3 vCPU-hours."]}}